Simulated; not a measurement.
{"formula": "CuTiS2", "space_group": "R3m", "property": "electric field gradients and quadrupole couplings", "method": {"name": "r²SCAN", "program": "dft", "known_error": "In our tests on 74 crystals, none a known magnet or with a U, 83 quadrupole couplings lay typically 10% from the measured ones, but small ones can be far off, and in four salts with nearly degenerate d orbitals Fe's Mössbauer splittings were mostly 1.6 to 3 times too large."}, "notes": ["The gradients are for atoms at rest. Vzz is the tensor's principal value of largest size. A coupling is the size of eQVzz/h, for the isotope's tabulated quadrupole moment Q (Stone, IAEA, INDC(NDS)-0833, 2021). A site's number counts its element's sites in the structure's order.", "The gradients are those of the magnetic state, whose order, uneven filling of the orbitals or slight distortion can give a site a gradient or an asymmetry that the structure's symmetry forbids. Where it makes a site's atoms differ, the largest is given. An NQR line leaves out the hyperfine field of that order, which would split it.", "The remaining notes are on the crystal's structure and ground state.", "Without a U, r²SCAN can turn an insulating sulfide or selenide with moments into a metal, as r²SCAN did GaV₄S₈ in our tests, though most such metals had no gap in HSE06 either.", "r²SCAN can give a metal moments that are too large, or that the real one lacks, and can choose the wrong order."], "caution": "Some of these results are doubtful; see the notes after them.", "structure": {"cell": {"a": 3.416, "c": 19.369}, "sites": [["Cu", "3a", 0, 0, 0], ["Ti", "3a", 0, 0, 0.1452], ["S", "3a", 0, 0, 0.7311], ["S", "3a", 0, 0, 0.887]], "relaxed_in": "r²SCAN", "starting_structure": "a calculated one from the Alexandria database"}, "values": {"sites": {"Cu": {"Vzz_1e21_V_per_m2": -4.2, "asymmetry": 0.0, "Vzz_axis": "along c (towards a neighbouring S)", "isotope": "63Cu", "quadrupole_coupling_size_MHz": 22.3, "highest_NQR_line_MHz": 11.2}, "Ti": {"Vzz_1e21_V_per_m2": -2.25, "asymmetry": 0.0, "isotope": "49Ti", "quadrupole_coupling_size_MHz": 13.5, "highest_NQR_line_MHz": 2.88}, "S1": {"Vzz_1e21_V_per_m2": -0.71, "asymmetry": 0.0, "isotope": "33S", "quadrupole_coupling_size_MHz": 1.2, "highest_NQR_line_MHz": 0.599}, "S2": {"Vzz_1e21_V_per_m2": 1.07, "asymmetry": 0.0, "isotope": "33S", "quadrupole_coupling_size_MHz": 1.79, "highest_NQR_line_MHz": 0.897}}}, "ground_state": {"method": "r²SCAN", "program": "dft", "energy_above_hull_meV_per_atom": 86, "magnetic_order": "ferromagnetic"}, "notes_on_the_results": {"notes": ["By Löwdin's projections, Cu's d orbitals hold 9.75 electrons, and dxy + dx²−y² − (dxz + dyz)/2 − dz² is +0.07, with z along the axis of Vzz. These counts move charge from anions to cations, so they compare only between sites with like neighbours, and to about 0.03 electron. A positive imbalance makes Vzz more positive, but uneven p orbitals, which aren't counted, often outweigh it.", "At Ti, S1 and S2, a coarser mesh of k-points may change the gradient by up to a quarter, or by 0.04 × 10²¹ V/m² where it is small."]}, "run_times": {"this_property": ["r²SCAN single point with electric field gradients, 2 runs (4 atoms, spin-polarised): 52 s (6,250 k-points) and 2.1 min (17,150 k-points) on 16 vCPUs (AMD EPYC).", "r²SCAN single point (4 atoms, 3,200 k-points, spin-polarised): 1.7 min on 4 vCPUs (AMD EPYC).", "Together these used 54 vCPU-minutes."]}}